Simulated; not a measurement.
{"formula": "Mg4IrPt3", "space_group": "P4/mmm", "property": "electric field gradients and quadrupole couplings", "method": {"name": "r²SCAN", "program": "dft", "known_error": "These runs use's own PAW data, which differ from the ground state's."}, "notes": ["The gradients are for atoms at rest. Vzz is the tensor's principal value of largest size. A coupling is the size of eQVzz/h, for the isotope's tabulated quadrupole moment Q (Stone, IAEA, INDC(NDS)-0833, 2021). A site's number counts its element's sites in the structure's order.", "Spin–orbit coupling is left out, which can move the gradients at and beside Ir and Pt. In our tests it moved some heavy elements' by next to nothing, and Bi's in Bi₂Se₃ by over half."], "caution": "Some of these results are doubtful; see the notes after them.", "structure": {"cell": {"a": 4.401, "c": 6.256}, "sites": [["Mg", "4i", 0, 0.5, 0.2462], ["Ir", "1a", 0, 0, 0], ["Pt", "1b", 0, 0, 0.5], ["Pt", "1c", 0.5, 0.5, 0], ["Pt", "1d", 0.5, 0.5, 0.5]], "relaxed_in": "r²SCAN", "starting_structure": "a guess, made by putting other elements into another crystal's structure, and relaxing or resizing it with learned potentials"}, "values": {"sites": {"Mg": {"Vzz_1e21_V_per_m2": -0.33, "asymmetry": 0.76, "isotope": "25Mg", "quadrupole_coupling_size_MHz": 1.61, "highest_NQR_line_MHz": 0.442}, "Ir": {"Vzz_1e21_V_per_m2": 1.36, "asymmetry": 0.0, "Vzz_axis": "along c", "isotope": "191Ir", "quadrupole_coupling_size_MHz": 26.9, "highest_NQR_line_MHz": 13.4}, "Pt1": {"Vzz_1e21_V_per_m2": -8.35, "asymmetry": 0.0}, "Pt2": {"Vzz_1e21_V_per_m2": 9.67, "asymmetry": 0.0}, "Pt3": {"Vzz_1e21_V_per_m2": 0.1, "asymmetry": 0.0}}}, "ground_state": {"method": "r²SCAN", "program": "dft", "energy_above_hull_meV_per_atom": 14, "magnetic_order": "none"}, "notes_on_the_results": {"notes": ["At Ir, a coarser mesh of k-points changes the gradient by 14%.", "By Löwdin's projections in the DFT code, Ir's d orbitals hold 8.66 electrons, and dxy + dx²−y² − (dxz + dyz)/2 − dz² is +0.02, with z along the axis of Vzz. These counts move charge from anions to cations, so they compare only between sites with like neighbours, and to about 0.03 electron. A positive imbalance makes Vzz more positive, but uneven p orbitals, which aren't counted, often outweigh it.", "The gradient at Pt1, Pt2 and Pt3 is what is left of large parts that cancel.", "The gradient at Ir is less sure than the known error says.", "At Mg, Pt1, Pt2 and Pt3, a coarser mesh of k-points may change the gradient by up to a quarter, or by 0.04 × 10²¹ V/m² where it is small.", "We haven't compared a gradient at Pt1, Pt2 and Pt3 with measurement, so the known error doesn't cover it."]}, "run_times": {"this_property": ["r²SCAN single point with electric field gradients (8 atoms, 3,042 k-points): 69 s on 4 vCPUs (Intel Xeon).", "r²SCAN single point with electric field gradients on a coarser k-mesh as a check (8 atoms, 1,400 k-points): 54 s on 4 vCPUs (Intel Xeon).", "r²SCAN single point (8 atoms, 720 k-points): 17 s on 4 vCPUs (AMD EPYC).", "Together these used 9.3 vCPU-minutes."]}}